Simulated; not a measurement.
{"formula": "C13H12ClNO2", "space_group": "P-1", "property": "band gap under pressure", "method": {"name": "r²SCAN+rVV10, from cells of slightly less and more volume with the shape and atoms relaxed, at 0 K", "program": "dft", "known_error": "In our tests of r²SCAN on nine mostly stiff crystals without moments, the gap's dE/d ln V was on average 1.0 eV from the measured one and its dE/dP 7 meV per GPa, though a soft crystal's error per GPa can be many times that."}, "notes": ["Its molecules, chains or layers are only weakly bound to one another, so the modulus, and any slope per GPa, is rough.", "The remaining notes are on the crystal's structure and ground state.", "In a crystal of molecules, the gap in r²SCAN+rVV10 was typically 35 to 45% narrower than by G₀W₀ in our tests."], "structure": {"cell": {"a": 5.925, "b": 7.167, "c": 13.072, "alpha": 96.8, "beta": 90.3, "gamma": 95.97}, "sites": [["C", "2i", 0.0217, 0.3499, 0.2151], ["C", "2i", 0.0828, 0.295, 0.0321], ["C", "2i", 0.0878, 0.8652, 0.1609], ["C", "2i", 0.1099, 0.4077, 0.3222], ["C", "2i", 0.1378, 0.2232, 0.8484], ["C", "2i", 0.1451, 0.791, 0.9793], ["C", "2i", 0.1612, 0.3672, 0.1322], ["C", "2i", 0.2038, 0.7324, 0.8067], ["C", "2i", 0.2202, 0.3007, 0.9444], ["C", "2i", 0.227, 0.8726, 0.0776], ["C", "2i", 0.2461, 0.8697, 0.4472], ["C", "2i", 0.2795, 0.2296, 0.7542], ["C", "2i", 0.2967, 0.6668, 0.4338], ["H", "2i", 0.0645, 0.8776, 0.4382], ["H", "2i", 0.15, 0.9307, 0.2362], ["H", "2i", 0.2282, 0.3363, 0.708], ["H", "2i", 0.2121, 0.5869, 0.4909], ["H", "2i", 0.2564, 0.0945, 0.7051], ["H", "2i", 0.2968, 0.9343, 0.5247], ["H", "2i", 0.3348, 0.4307, 0.1445], ["H", "2i", 0.3362, 0.9514, 0.3918], ["H", "2i", 0.3947, 0.3641, 0.9544], ["H", "2i", 0.3974, 0.9453, 0.0849], ["H", "2i", 0.4596, 0.2638, 0.7734], ["H", "2i", 0.4785, 0.6521, 0.4361], ["O", "2i", 0.0929, 0.3058, 0.39], ["O", "2i", 0.2109, 0.5844, 0.332], ["N", "2i", 0.2857, 0.7977, 0.8974], ["Cl", "2i", 0.3973, 0.7377, 0.7058]], "relaxed_in": "r²SCAN+rVV10", "starting_structure": "a measured one from the Crystallography Open Database"}, "values": {"gap_slope_with_pressure_meV_per_GPa": -133, "gap_slope_with_log_volume_eV": 1.45, "least_direct_gap_slope_with_log_volume_eV": 1.68, "hydrostatic_bulk_modulus_GPa": 10.9}, "ground_state": {"method": "r²SCAN+rVV10", "program": "dft", "energy_above_hull_meV_per_atom": 226, "band_gap_eV": 3.07, "magnetic_order": "none"}, "notes_on_the_results": {"notes": ["With 2% less and more volume (steps of 0.02 in ln V), and the shape and atoms relaxed, the pressure changes by +0.24 and −0.20 GPa, which is a bulk modulus of 10.9 GPa. Each 1% of volume changes a by 0.33%, b by 0.38% and c by 0.31%, and the angles too.", "The r²SCAN+rVV10 gap changes by −31 meV when squeezed and by +27 meV when stretched, so dE/d ln V is 1.45 eV and dE/dP is −133.0 meV per GPa.", "The least direct gap changes by −36 meV when squeezed and by +31 meV when stretched, so its dE/d ln V is 1.68 eV and its dE/dP is −154.1 meV per GPa.", "The remaining notes are on the crystal's structure and ground state.", "Its volume ends 6% smaller than in the measured structure from which it began. The calculation leaves out thermal and zero-point expansion."]}, "run_times": {"this_property": ["r²SCAN+rVV10 relaxation in a fixed cell, 11 runs (58 atoms, 80 k-points): from 30 s (6 steps) to 3.8 min (10 steps) on 16 vCPUs, summing to 22 min.", "r²SCAN+rVV10 single point with band energies, 3 runs (58 atoms): from 9 s (18 k-points, bands at 62 k-points) to 24 s (24 k-points, bands at 62 k-points) on 16 vCPUs, summing to 56 s.", "Together these used 6.1 vCPU-hours."]}}